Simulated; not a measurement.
{"formula": "KY3F10", "space_group": "Fm-3m", "property": "electric field gradients and quadrupole couplings", "method": {"name": "r²SCAN", "program": "dft", "known_error": "In our tests on 74 crystals, 83 quadrupole couplings of various elements lay typically 10% from the measured ones, and within 25% four times in five, though small ones can be far off."}, "notes": ["The gradients are for atoms at rest. Vzz is the tensor's principal value of largest size. A site's number counts its element's sites in the structure's order.", "The remaining notes are on the crystal's structure and ground state.", "The gap of a halide in r²SCAN is typically 25 to 35% too narrow, by our tests."], "values": {"sites": {"K": {"Vzz_1e21_V_per_m2": 0.0}, "Y": {"Vzz_1e21_V_per_m2": 4.18, "asymmetry": 0.0}, "F1": {"Vzz_1e21_V_per_m2": -1.99, "asymmetry": 0.0, "Vzz_axis": "along ⟨111⟩"}, "F2": {"Vzz_1e21_V_per_m2": 4.86, "asymmetry": 0.32, "Vzz_axis": "along ⟨110⟩"}}}, "structure": {"cell": {"a": 11.54}, "sites": [["K", "8c", 0.25, 0.25, 0.25], ["Y", "24e", 0.2599, 0, 0], ["F", "32f", 0.3879, 0.3879, 0.3879], ["F", "48h", 0, 0.1659, 0.1659]], "relaxed_in": "r²SCAN", "starting_structure": "a measured one from the Crystallography Open Database"}, "ground_state": {"method": "r²SCAN", "program": "dft", "energy_above_hull_meV_per_atom": 0, "magnetic_order": "none"}, "notes_on_the_results": {"notes": ["By Löwdin's projections, F1's p orbital along the axis of Vzz holds 1.91 electrons, and the two across it 1.87 each on average; F2's p orbital along the axis of Vzz holds 1.82 electrons, and the two across it 1.90 each on average. These counts move charge from anions to cations, so they compare only between sites with like neighbours, and to about 0.03 electron. In our tests an imbalance of under 0.2 electron followed the gradient poorly."]}, "run_times": {"this_property": ["r²SCAN single point with electric field gradients (28 atoms, 5×5×5 k-mesh): 12 s on 4 vCPUs (AMD EPYC).", "r²SCAN single point (28 atoms, 5×5×5 k-mesh): 16 s on 4 vCPUs (AMD EPYC).", "Together these used 1.9 vCPU-minutes."]}}